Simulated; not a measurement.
{"formula": "LaNiO3", "space_group": "Pm-3m", "property": "magnetic ground state among collinear orders", "method": {"name": "r²SCAN+U (U = 2.4 eV on Ni)", "program": "dft", "known_error": "On oxides and halides with a U in our tests, it told rightly whether a magnet has a net moment or is an antiferromagnet in 158 of 184, missed measured ordered moments by 0.3 μB on average, and gave an order to 10 of 11 that really have none. Its competing phases and elements may have used one too. Put on one zero, their energies agreed within 0.13 meV per atom in nine of ten, but about one magnetic run in fifty ended in another state."}, "notes": ["The moments are spins alone, and a site's is that within a sphere whose radius is about 0.4 of its atom's shortest bond.", "The polarisation is averaged over about 0.1 eV."], "caution": "Some of these results are doubtful; see the notes after them.", "values": {"magnetic_order": "ferromagnetic", "kind_of_order_is_decided_in_this_method": true, "net_moment_μB_per_formula_unit": 1.0, "magnetisation_T": 0.21, "site_moments_μB": {"Ni": 1.18, "O": -0.08}, "spin_polarisation_at_fermi_level_percent": 100, "whole_band_gap_of_the_insulating_spin_eV": 2.47, "list_of_orders": [{"order": "parallel spins", "energy_meV_per_magnetic_atom": 0}, {"order": "spins opposed in 1/6 of the Ni–Ni pairs at 3.83 Å", "energy_meV_per_magnetic_atom": 43}, {"order": "spins opposed in 1/3 of the Ni–Ni pairs at 3.83 Å", "energy_meV_per_magnetic_atom": 132}, {"order": "spins opposed in 2/3 of the Ni–Ni pairs at 3.83 Å", "energy_meV_per_magnetic_atom": 251}, {"order": "spins opposed in all of the Ni–Ni pairs at 3.83 Å (0.8 μB on Ni)", "energy_meV_per_magnetic_atom": 416}]}, "structure": {"cell": {"a": 3.83}, "sites": [["La", "1a", 0, 0, 0], ["Ni", "1b", 0.5, 0.5, 0.5], ["O", "3c", 0, 0.5, 0.5]], "relaxed_in": "r²SCAN+U (U = 2.4 eV on Ni)", "starting_structure": "a calculated one from the Open Quantum Materials Database"}, "ground_state": {"method": "r²SCAN+U", "program": "dft", "energy_above_hull_meV_per_atom": 21}, "notes_on_the_results": {"notes": ["By their coarse meshes of k-points, the list's energies can be several meV off.", "The crystal lies 21 meV per atom above another structure of this formula, a measured one (COD 1000308) in space group R-3c.", "The pairs that O bridges at over 140° are Ni–O–Ni at 3.83 Å (180°).", "This is the lowest state found from six collinear starts. The list's distances and energies, per Ni, are from rougher runs with fewer k-points, on the structure relaxed from parallel spins. With the two compared states relaxed and with the full k-points, the best other state lies 39 meV per Ni higher. The best other state turns over less often than the simplest orders do, as with two layers up and two down, or unevenly, as with one spin in four. Against parallel spins, the lowest of the simplest lies at +121 meV per Ni with the full k-points. The list leaves out the state without moments, which lies at +490.", "The Ni ions lie on a symmetry axis and, by a rough count from the net moment, may have their d level partly filled, and no run started from a Jahn–Teller distortion that alternates from ion to ion. So r²SCAN+U could have missed a gap that needs such a distortion, or an order of the orbitals or charges.", "The electrons with a U may settle in several states, and this is the lowest that a search found in this cell.", "It is a half-metal, with its gap in the minority spin.", "The crystal comes out as a metal with its U, which suits insulators: a U favours moments, and an order of charges or orbitals that would open a gap can be missed."]}}